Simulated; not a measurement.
{"formula": "Pd2AsSe", "space_group": "P2_1/c", "property": "plasma frequency and Fermi velocity", "method": {"name": "r²SCAN", "program": "The DFT code and BoltzTraP2 26.3.1", "known_error": "In our tests on 28 metals, its plasma frequencies missed the measured ones by 13% in the median and were mostly too high, most of all in the magnets Fe and FeSn, at 1.7 and 2.6 times the measured."}, "notes": ["BoltzTraP2 interpolated the bands from 11296 irreducible k-points. The sums over the Fermi surface are at 300 K, without spin–orbit coupling. The plasma frequency is Drude's, unscreened. All electrons are taken to have one mean free path λ, which isn't calculated. Correlations that make electrons heavier are left out."], "values": {"plasma_frequency_eV": 2.91, "rms_fermi_velocity_1e5_m_per_s": 3.59, "resistivity_times_mean_free_path_1e-16_ohm_m2": 22.4, "lowest_plasma_frequency_eV": 2.3, "highest_plasma_frequency_eV": 3.69, "resistivity_times_mean_free_path_along_best_axis_1e-16_ohm_m2": 14.6, "resistivity_times_mean_free_path_along_worst_axis_1e-16_ohm_m2": 33.9}, "structure": {"cell": {"a": 7.973, "b": 6.297, "c": 5.832, "beta": 96.69}, "sites": [["Pd", "4e", 0.1137, 0.2077, 0.0038], ["Pd", "4e", 0.3374, 0.7216, 0.5615], ["As", "4e", 0.1113, 0.5834, 0.8163], ["Se", "4e", 0.3651, 0.0734, 0.7743]], "relaxed_in": "r²SCAN", "starting_structure": "a calculated one from the Alexandria database"}, "ground_state": {"method": "r²SCAN", "program": "dft", "energy_above_hull_meV_per_atom": 50, "magnetic_order": "none"}, "notes_on_the_results": {"notes": ["The plasma frequency is 3.69 eV at 6° from [101], 2.55 along b and 2.30 at 12° from [10−1], with a root mean square of 2.91. On their own k-mesh, these sums have 0.46 states per eV and atom at the Fermi level.", "The resistivity times λ is 14.6 × 10⁻¹⁶ Ω m² at 5° from [101], 27.6 along b and 33.9 at 12° from [10−1], with a harmonic mean of 22.4."]}, "run_times": {"this_property": ["r²SCAN single point with band energies, 28 runs (16 atoms, 160 k-points): from 23 s (bands at 84 k-points) to 2.6 min (bands at 832 k-points) on 16 vCPUs (Intel Xeon), summing to 37 min.", "BoltzTraP2, band interpolation and Boltzmann transport, 4 runs (16 atoms): from 3 s (7 bands, 84 irreducible k-points) to 9 s (8 bands, 1,500 irreducible k-points) on 4 vCPUs (AMD EPYC), summing to 19 s.", "BoltzTraP2, band interpolation and Boltzmann transport, 2 runs (16 atoms, 8 bands): 40 s (4,164 irreducible k-points) and 6.8 min (11,296 irreducible k-points) on 32 vCPUs.", "Together these used 14 vCPU-hours."]}}